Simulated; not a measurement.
{"series": "recombinative desorption, as the site's atoms change (reaction: CH₃* + H* → CH₄(g); crystal: GaN; face: (10-10); cover of the other sites: none; site: two bonded surface atoms)", "what_changes": "the site's atoms", "about": "These values are gathered from the members' own records, and the series may have further members that aren't given here. A pair of members is compared in the methods that have both. The methods disagree on it if two put it in opposite orders, each by more than any stated margin, and it's otherwise too close to tell if one is within that margin. Signs are counted likewise. A percentage is null where the mean size is within the margin. Agreement between methods doesn't show that they're right.", "quantities": [{"quantity": "the barrier from the lowest earlier minimum on the surface to the saddle, in eV", "methods_and_checks": ["Plane-wave PAW DFT on slabs in the DFT code, with no zero-point terms. A learned potential proposed the structures, r²SCAN+rVV10 converged them, and any other method is a single point on those. This sort of step missed our check against measurements. Against 6 measured barriers to the desorption of H₂ from Si, Ge and diamond, and of HCl and HBr from Ge, with zero-point terms added and the lowest of our mechanisms for each, r²SCAN+rVV10 was off by 0.33 eV on average (15% of their mean size), and too high in 4. On the same structures the error was 0.34 eV (15%) in HSE06-D3(BJ), 0.43 eV (19%) in rev-vdW-DF2, 0.49 eV (21%) in RPBE. Of 8 differences over 0.3 eV between those cases, r²SCAN+rVV10 had the right sign in 8, and was off by 0.63 eV (39%) on average. Most of the references rest on desorption peaks with an assumed prefactor, and are uncertain by about 15%. The largest misses, on diamond, are each for one mechanism. RPBE has no dispersion term, so can put a state that dispersion binds, as it does a large adsorbed molecule, far too high. The methods' agreement is therefore also counted without it."], "members": [{"member": "at two bonded surface atoms (Al–CH₃ and N–H)", "r²SCAN+rVV10": 1.9, "HSE06-D3(BJ)": 1.97, "rev-vdW-DF2": 1.86, "RPBE": 1.89, "ωB97M-V": 2.12}, {"member": "at two bonded surface atoms (B–CH₃ and N–H)", "r²SCAN+rVV10": 2.14, "HSE06-D3(BJ)": 2.19, "rev-vdW-DF2": 2.08, "RPBE": 2.06, "ωB97M-V": 2.31}, {"member": "at two bonded surface atoms (Ga–CH₃ and N–H)", "r²SCAN+rVV10": 2.39, "HSE06-D3(BJ)": 2.45, "rev-vdW-DF2": 2.33, "RPBE": 2.36, "ωB97M-V": 2.61}, {"member": "at two bonded surface atoms (In–CH₃ and N–H)", "r²SCAN+rVV10": 2.63, "HSE06-D3(BJ)": 2.71, "rev-vdW-DF2": 2.56, "RPBE": 2.61, "ωB97M-V": 2.89}, {"member": "at two bonded surface atoms (Sc–CH₃ and N–H)", "r²SCAN+rVV10": 0.96, "HSE06-D3(BJ)": 1.07, "rev-vdW-DF2": 0.87, "RPBE": 0.95, "ωB97M-V": 1.25}], "agreement": {"margin": 0.03, "all methods but RPBE": {"on_each_member's_sign": {"agree": 5, "disagree": 0}, "on_each_pair's_order": {"agree": 10, "disagree": 0}}, "all methods": {"on_each_member's_sign": {"agree": 5, "disagree": 0}, "on_each_pair's_order": {"agree": 10, "disagree": 0}}, "HSE06-D3(BJ) against r²SCAN+rVV10": {"on_each_member's_sign": {"agree": 5, "disagree": 0}, "on_each_pair's_order": {"agree": 10, "disagree": 0}, "mean_difference": 0.074, "mean_absolute_difference_as_percent_of_the_mean_size": 3.7, "mean_absolute_difference_in_changes_between_members_as_percent_of_their_mean_size": 3.7}, "rev-vdW-DF2 against r²SCAN+rVV10": {"on_each_member's_sign": {"agree": 5, "disagree": 0}, "on_each_pair's_order": {"agree": 10, "disagree": 0}, "mean_difference": -0.064, "mean_absolute_difference_as_percent_of_the_mean_size": 3.2, "mean_absolute_difference_in_changes_between_members_as_percent_of_their_mean_size": 2.9}, "ωB97M-V against r²SCAN+rVV10": {"on_each_member's_sign": {"agree": 5, "disagree": 0}, "on_each_pair's_order": {"agree": 10, "disagree": 0}, "mean_difference": 0.232, "mean_absolute_difference_as_percent_of_the_mean_size": 11.6, "mean_absolute_difference_in_changes_between_members_as_percent_of_their_mean_size": 7.3}, "RPBE against r²SCAN+rVV10": {"on_each_member's_sign": {"agree": 5, "disagree": 0}, "on_each_pair's_order": {"agree": 10, "disagree": 0}, "mean_difference": -0.03, "mean_absolute_difference_as_percent_of_the_mean_size": 1.5, "mean_absolute_difference_in_changes_between_members_as_percent_of_their_mean_size": 4.2}}}, {"quantity": "the largest rise on the whole way from the reactants to the products, any desorption included, in eV", "methods_and_checks": ["Plane-wave PAW DFT on slabs in the DFT code, with no zero-point terms. A learned potential proposed the structures, r²SCAN+rVV10 converged them, and any other method is a single point on those. This sort of step missed our check against measurements. Against 6 measured barriers to the desorption of H₂ from Si, Ge and diamond, and of HCl and HBr from Ge, with zero-point terms added and the lowest of our mechanisms for each, r²SCAN+rVV10 was off by 0.33 eV on average (15% of their mean size), and too high in 4. On the same structures the error was 0.34 eV (15%) in HSE06-D3(BJ), 0.43 eV (19%) in rev-vdW-DF2, 0.49 eV (21%) in RPBE. Of 8 differences over 0.3 eV between those cases, r²SCAN+rVV10 had the right sign in 8, and was off by 0.63 eV (39%) on average. Most of the references rest on desorption peaks with an assumed prefactor, and are uncertain by about 15%. The largest misses, on diamond, are each for one mechanism. RPBE has no dispersion term, so can put a state that dispersion binds, as it does a large adsorbed molecule, far too high. The methods' agreement is therefore also counted without it."], "members": [{"member": "at two bonded surface atoms (Al–CH₃ and N–H)", "r²SCAN+rVV10": 1.9, "HSE06-D3(BJ)": 1.97, "rev-vdW-DF2": 1.86, "RPBE": 1.89, "ωB97M-V": 2.12}, {"member": "at two bonded surface atoms (B–CH₃ and N–H)", "r²SCAN+rVV10": 2.14, "HSE06-D3(BJ)": 2.19, "rev-vdW-DF2": 2.08, "RPBE": 2.06, "ωB97M-V": 2.31}, {"member": "at two bonded surface atoms (Ga–CH₃ and N–H)", "r²SCAN+rVV10": 2.39, "HSE06-D3(BJ)": 2.45, "rev-vdW-DF2": 2.33, "RPBE": 2.36, "ωB97M-V": 2.61}, {"member": "at two bonded surface atoms (In–CH₃ and N–H)", "r²SCAN+rVV10": 2.63, "HSE06-D3(BJ)": 2.71, "rev-vdW-DF2": 2.56, "RPBE": 2.61, "ωB97M-V": 2.89}, {"member": "at two bonded surface atoms (Sc–CH₃ and N–H)", "r²SCAN+rVV10": 0.96, "HSE06-D3(BJ)": 1.07, "rev-vdW-DF2": 0.87, "RPBE": 0.95, "ωB97M-V": 1.25}], "agreement": {"margin": 0.03, "all methods but RPBE": {"on_each_member's_sign": {"agree": 5, "disagree": 0}, "on_each_pair's_order": {"agree": 10, "disagree": 0}}, "all methods": {"on_each_member's_sign": {"agree": 5, "disagree": 0}, "on_each_pair's_order": {"agree": 10, "disagree": 0}}, "HSE06-D3(BJ) against r²SCAN+rVV10": {"on_each_member's_sign": {"agree": 5, "disagree": 0}, "on_each_pair's_order": {"agree": 10, "disagree": 0}, "mean_difference": 0.074, "mean_absolute_difference_as_percent_of_the_mean_size": 3.7, "mean_absolute_difference_in_changes_between_members_as_percent_of_their_mean_size": 3.7}, "rev-vdW-DF2 against r²SCAN+rVV10": {"on_each_member's_sign": {"agree": 5, "disagree": 0}, "on_each_pair's_order": {"agree": 10, "disagree": 0}, "mean_difference": -0.064, "mean_absolute_difference_as_percent_of_the_mean_size": 3.2, "mean_absolute_difference_in_changes_between_members_as_percent_of_their_mean_size": 2.9}, "ωB97M-V against r²SCAN+rVV10": {"on_each_member's_sign": {"agree": 5, "disagree": 0}, "on_each_pair's_order": {"agree": 10, "disagree": 0}, "mean_difference": 0.232, "mean_absolute_difference_as_percent_of_the_mean_size": 11.6, "mean_absolute_difference_in_changes_between_members_as_percent_of_their_mean_size": 7.3}, "RPBE against r²SCAN+rVV10": {"on_each_member's_sign": {"agree": 5, "disagree": 0}, "on_each_pair's_order": {"agree": 10, "disagree": 0}, "mean_difference": -0.03, "mean_absolute_difference_as_percent_of_the_mean_size": 1.5, "mean_absolute_difference_in_changes_between_members_as_percent_of_their_mean_size": 4.2}}}, {"quantity": "the reaction energy, in eV", "methods_and_checks": ["Plane-wave PAW DFT on slabs in the DFT code, with no zero-point terms. A learned potential proposed the structures, r²SCAN+rVV10 converged them, and any other method is a single point on those. This sort of step missed our check against measurements. Against 6 measured barriers to the desorption of H₂ from Si, Ge and diamond, and of HCl and HBr from Ge, with zero-point terms added and the lowest of our mechanisms for each, r²SCAN+rVV10 was off by 0.33 eV on average (15% of their mean size), and too high in 4. On the same structures the error was 0.34 eV (15%) in HSE06-D3(BJ), 0.43 eV (19%) in rev-vdW-DF2, 0.49 eV (21%) in RPBE. Of 8 differences over 0.3 eV between those cases, r²SCAN+rVV10 had the right sign in 8, and was off by 0.63 eV (39%) on average. Most of the references rest on desorption peaks with an assumed prefactor, and are uncertain by about 15%. The largest misses, on diamond, are each for one mechanism. RPBE has no dispersion term, so can put a state that dispersion binds, as it does a large adsorbed molecule, far too high. The methods' agreement is therefore also counted without it."], "members": [{"member": "at two bonded surface atoms (Al–CH₃ and N–H)", "r²SCAN+rVV10": 1.57, "HSE06-D3(BJ)": 1.67, "rev-vdW-DF2": 1.43, "RPBE": 1.06, "ωB97M-V": 1.62}, {"member": "at two bonded surface atoms (B–CH₃ and N–H)", "r²SCAN+rVV10": 0.53, "HSE06-D3(BJ)": 0.62, "rev-vdW-DF2": 0.43, "RPBE": -0.13, "ωB97M-V": 0.55}, {"member": "at two bonded surface atoms (Ga–CH₃ and N–H)", "r²SCAN+rVV10": 1.66, "HSE06-D3(BJ)": 1.75, "rev-vdW-DF2": 1.5, "RPBE": 1.11, "ωB97M-V": 1.75}, {"member": "at two bonded surface atoms (In–CH₃ and N–H)", "r²SCAN+rVV10": 1.9, "HSE06-D3(BJ)": 2.02, "rev-vdW-DF2": 1.72, "RPBE": 1.41, "ωB97M-V": 2.08}, {"member": "at two bonded surface atoms (Sc–CH₃ and N–H)", "r²SCAN+rVV10": 0.58, "HSE06-D3(BJ)": 0.77, "rev-vdW-DF2": 0.42, "RPBE": 0.14, "ωB97M-V": 0.79}], "agreement": {"margin": 0.03, "all methods but RPBE": {"on_each_member's_sign": {"agree": 5, "disagree": 0}, "on_each_pair's_order": {"agree": 9, "disagree": 0, "too_close_to_tell": 1}}, "all methods": {"on_each_member's_sign": {"agree": 4, "disagree": 1}, "on_each_pair's_order": {"agree": 9, "disagree": 0, "too_close_to_tell": 1}}, "HSE06-D3(BJ) against r²SCAN+rVV10": {"on_each_member's_sign": {"agree": 5, "disagree": 0}, "on_each_pair's_order": {"agree": 10, "disagree": 0}, "mean_difference": 0.118, "mean_absolute_difference_as_percent_of_the_mean_size": 9.5, "mean_absolute_difference_in_changes_between_members_as_percent_of_their_mean_size": 6.0}, "rev-vdW-DF2 against r²SCAN+rVV10": {"on_each_member's_sign": {"agree": 5, "disagree": 0}, "on_each_pair's_order": {"agree": 9, "disagree": 0, "too_close_to_tell": 1}, "mean_difference": -0.148, "mean_absolute_difference_as_percent_of_the_mean_size": 11.9, "mean_absolute_difference_in_changes_between_members_as_percent_of_their_mean_size": 4.7}, "ωB97M-V against r²SCAN+rVV10": {"on_each_member's_sign": {"agree": 5, "disagree": 0}, "on_each_pair's_order": {"agree": 10, "disagree": 0}, "mean_difference": 0.11, "mean_absolute_difference_as_percent_of_the_mean_size": 8.8, "mean_absolute_difference_in_changes_between_members_as_percent_of_their_mean_size": 13.4}, "RPBE against r²SCAN+rVV10": {"on_each_member's_sign": {"agree": 4, "disagree": 1}, "on_each_pair's_order": {"agree": 10, "disagree": 0}, "mean_difference": -0.53, "mean_absolute_difference_as_percent_of_the_mean_size": 42.5, "mean_absolute_difference_in_changes_between_members_as_percent_of_their_mean_size": 13.1}}}]}